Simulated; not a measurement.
{"formula": "CdSb2Se4", "space_group": "C2/m", "property": "orbital make-up of the electronic states", "method": {"name": "r²SCAN+rVV10, with Löwdin's projections of the states", "program": "our DFT code", "known_error": "In our tests on 61 crystals, our DFT code and VASP agreed within 0.05 eV on a centre and 1 point on a share nine times in ten, but another choice of orbitals often changes a share by 10 to 60% of itself, and typically moves a centre by 0.1 eV, or by 0.3 for an early metal's d and 0.7 for a metal's p."}, "notes": ["Our DFT code projects the states on free atoms' orbitals, made orthogonal by Löwdin's method, and our own script averages over energy, so counts and shares are approximate.", "A shell's centre is the mean energy of the middle 80% of its filled states, over all its element's atoms, and its marks are the means around their 10% and 90% points. Its count includes its share of the bonds, so a formally empty shell has one too.", "In our tests against measurement (in arXiv:1505.05245 and arXiv:2007.11150), r²SCAN put the d states of Zn and Cd 1.6 to 3.2 eV too high.", "Energies are from the valence-band top, and states are counted down to −17 eV. A shell may have gaps between its marks, so its centre is a mean and needn't be a level. Weight in a distant band can pull a mark far out, and the centre too.", "The shares of the highest filled and the lowest empty state are means over any states that are degenerate with them. Those within 0.3 eV can differ, since a flatter band nearby can outweigh that state.", "The rest of the states lies in shells that aren't named, such as most elements' outer s, or in no orbital, as between the atoms. Most metals' empty p shells aren't projected on, so their neighbours' counts and shares take in part of that weight.", "These states are calculated without spin–orbit coupling, which would split Sb 5p and Se 4p.", "The remaining notes are on the crystal's structure and ground state.", "Without spin–orbit coupling, a narrow gap in r²SCAN+rVV10 of a compound of Sb, Te, Hg or Tl can be too wide as well as too narrow."], "values": {"filled_shells": {"Cd 4d": {"electrons_per_atom": 10.0, "centre_eV": -8.57, "lower_mark_eV": -8.8, "upper_mark_eV": -8.4}, "Sb 5s": {"electrons_per_atom": 1.9, "centre_eV": -8.54, "lower_mark_eV": -12.9, "upper_mark_eV": -1.3}, "Sb 5p": {"electrons_per_atom": 2.5, "centre_eV": null, "lower_mark_eV": null, "upper_mark_eV": -2.1}, "Se 4p": {"electrons_per_atom": 4.6, "centre_eV": -2.77, "lower_mark_eV": -5.9, "upper_mark_eV": -0.9}}, "shares_within_0.3_eV_of_the_valence_band_top_percent": {"Se 4p": 76, "Sb 5s": 16, "Sb 5p": 4, "Cd 4d": 1, "the rest": 2}, "shares_within_0.3_eV_of_the_conduction_band_bottom_percent": {"Sb 5p": 51, "Se 4p": 19, "Sb 5s": 2, "the rest": 28}, "shares_of_the_highest_filled_state_percent": {"Se 4p": 77, "Sb 5s": 17, "Sb 5p": 4, "Cd 4d": 1, "the rest": 1}, "shares_of_the_lowest_empty_state_percent": {"Sb 5p": 51, "Se 4p": 14, "Sb 5s": 1, "the rest": 34}}, "structure": {"cell": {"a": 13.503, "b": 4.023, "c": 7.439, "beta": 100.31}, "sites": [["Cd", "2a", 0, 0, 0], ["Sb", "4i", 0.2663, 0, 0.7567], ["Se", "4i", 0.1203, 0, 0.3531], ["Se", "4i", 0.374, 0, 0.093]], "relaxed_in": "r²SCAN+rVV10", "starting_structure": "a calculated one from the Alexandria database"}, "ground_state": {"method": "r²SCAN+rVV10", "program": "our DFT code", "energy_above_hull_meV_per_atom": 25, "magnetic_order": "none"}, "notes_on_the_results": {"notes": ["Part of Sb 5p lies far down, among the s bands, which pull its lower mark down to −11.3 eV, and can pull its centre too, which comes out at −4.28 eV, so neither is given as a value."]}, "run_times": {"this_property": ["Our DFT code, r²SCAN+rVV10 single point with density of states (7 atoms, 256 k-points, 1,800-point k-mesh for the density of states): 21 s on 16 vCPUs (AMD EPYC)."]}}